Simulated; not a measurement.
{"formula": "BaSrTa2O7", "space_group": "Immm", "property": "lattice thermal conductivity", "of": {"temperature_K": 300}, "method": {"name": "the phonons' Boltzmann equation with three-phonon, four-phonon and isotope scattering, and wave-like tunnelling between branches, on forces from r²SCAN", "program": "The DFT code, phono3py 4.13 and FourPhonon 1.3, with our own scripts for the force constants", "known_error": "In our test of r²SCAN near 300 K on 44 crystals that are bonded in three dimensions, it lay typically 13% above single crystals' measured values and 50% above polycrystals', and one in ten was off by a factor of 2."}, "notes": ["The conductivity is a mean over directions, for the perfect lattice as it is at 0 K, whether or not that survives to this temperature.", "The force constants were fitted to the forces in 64 randomly displaced supercells, with Born charges found by perturbation theory with r²SCAN.", "The strongest bonds set the cubic forces' share, which says little of a loosely held atom.", "The carriers' medians are weighted by the heat that each mode carries, and that of the free path needn't be the product of the other two. These medians follow whichever modes still carry the heat, so more scattering can raise them.", "The carriers' speed along a direction is only its part that way, and the figures that name no direction are of the mean.", "Branches are counted from the lowest at each wavevector.", "The phonons' mesh has 270 wavevectors, and a listed mode's share of the heat is that of all its equivalent wavevectors together. The modes nearest Γ also stand for the longer waves that the mesh misses, so their shares, and those of the lowest frequencies, depend on the mesh.", "Tunnelling between branches is in the conductivity, and is left out of the shares of the heat and of the medians.", "The grains' walls are taken to scatter every phonon. The values by axis within one grain have the bulk crystal's tunnelling.", "Wavevectors q are in the reciprocal axes of the conventional cell.", "The values leave out spin–orbit coupling.", "The remaining notes are on the crystal's structure and ground state.", "The gap in r²SCAN is typically 20 to 30% too narrow, by our tests."], "structure": {"cell": {"a": 3.993, "b": 7.838, "c": 20.294}, "sites": [["Ba", "4i", 0, 0, 0.2378], ["Sr", "2a", 0, 0, 0], ["Sr", "2d", 0.5, 0, 0.5], ["Ta", "8l", 0, 0.2519, 0.3972], ["O", "4h", 0, 0.2129, 0.5], ["O", "4i", 0, 0, 0.3877], ["O", "4j", 0.5, 0, 0.0795], ["O", "8l", 0, 0.2464, 0.0924], ["O", "8l", 0, 0.2964, 0.3072]], "relaxed_in": "r²SCAN", "starting_structure": "a measured one from the Crystallography Open Database"}, "values": {"conductivity_W_per_m_K": 4.3, "conductivity_by_axis_W_per_m_K": {"a": 6.0, "b": 4.9, "c": 1.9}, "isotopically_pure_conductivity_W_per_m_K": 4.3, "conductivity_in_100_nm_grains_W_per_m_K": 3.4, "conductivity_by_axis_within_one_100_nm_grain_W_per_m_K": {"a": 5.1, "b": 3.9, "c": 1.3}, "frequency_below_which_heat_is_carried_in_100_nm_grains_cm-1": {"50%": 104, "90%": 326}, "percent_of_heat_by_the_lowest_three_branches_in_100_nm_grains": 37, "lattice_thermal_diffusivity_mm2_per_s": 1.9, "isochoric_heat_capacity_MJ_per_m3_K": 2.29, "heat_carriers": {"median_free_path_nm": 13, "median_speed_km_per_s": 2.6, "median_lifetime_ps": 4.8, "percent_of_heat_capacity_that_carries_half_the_heat": 1.9}, "heat_carriers_along_the_best_direction": {"median_speed_km_per_s": 2.2, "median_lifetime_ps": 3.6, "percent_of_heat_capacity_that_carries_half_the_heat": 1.8}, "heat_carriers_along_the_worst_direction": {"median_speed_km_per_s": 2.0, "median_lifetime_ps": 24, "percent_of_heat_capacity_that_carries_half_the_heat": 0.1}, "frequency_below_which_heat_is_carried_cm-1": {"50%": 76, "90%": 303}, "percent_of_heat_by_frequency_cm-1": {"0 to 50": 31, "50 to 100": 27, "100 to 150": 19, "150 to 200": 5, "200 to 250": 4, "250 to 300": 4, "300 to 350": 4, "350 to 400": 3, "over 400": 4}, "percent_of_heat_by_branch": {"1": 20, "2": 16, "3": 13, "4": 1, "5": 1, "6": 1, "7 to 66": 47}, "modes_that_carry_the_most_heat": [{"branch": 1, "at": "q = (1/9, 0, 0)", "equivalent_wavevectors": 2, "frequency_cm-1": 26, "speed_km_per_s": 3.1, "lifetime_ps": 58, "percent_of_heat": 3.3}, {"branch": 3, "at": "q = (0, 1/5, 0)", "equivalent_wavevectors": 2, "frequency_cm-1": 57, "speed_km_per_s": 6.2, "lifetime_ps": 13, "percent_of_heat": 2.6}, {"branch": 3, "at": "q = (0, 1/5, 1/3)", "equivalent_wavevectors": 4, "frequency_cm-1": 62, "speed_km_per_s": 5.7, "lifetime_ps": 8.9, "percent_of_heat": 2.5}, {"branch": 1, "at": "q = (0, 0, 1/3)", "equivalent_wavevectors": 2, "frequency_cm-1": 12, "speed_km_per_s": 2.1, "lifetime_ps": 200, "percent_of_heat": 2.4}, {"branch": 3, "at": "q = (0, 0, 1/3)", "equivalent_wavevectors": 2, "frequency_cm-1": 25, "speed_km_per_s": 4.5, "lifetime_ps": 43, "percent_of_heat": 2.4}, {"branch": 1, "at": "q = (0, 1/5, 1/3)", "equivalent_wavevectors": 4, "frequency_cm-1": 29, "speed_km_per_s": 2.6, "lifetime_ps": 35, "percent_of_heat": 2.1}, {"branch": 2, "at": "q = (1/9, 0, 1/3)", "equivalent_wavevectors": 4, "frequency_cm-1": 33, "speed_km_per_s": 2.8, "lifetime_ps": 24, "percent_of_heat": 1.8}, {"branch": 1, "at": "q = (1/9, 1/5, 1/3)", "equivalent_wavevectors": 8, "frequency_cm-1": 38, "speed_km_per_s": 2.7, "lifetime_ps": 14, "percent_of_heat": 1.6}], "heat_capacity_weighted_anharmonic_linewidth_percent_of_frequency": 2.6, "cubic_forces_at_classical_thermal_displacements_percent_of_harmonic": 14, "four_phonon_percent_of_heat_carrying_phonons_scattering": 7, "tunnelling_percent_of_conductivity": 13}, "ground_state": {"method": "r²SCAN", "program": "dft", "energy_above_hull_meV_per_atom": 0, "magnetic_order": "none"}, "notes_on_the_results": {"notes": ["The conductivity would be 7% higher without four-phonon scattering, and 1% lower in the relaxation-time approximation.", "Our own correction for the longest sound waves, which phono3py's mesh samples poorly, gives 11% of the conductivity.", "Tunnelling isn't calculated again for the mean values without four-phonon scattering, with one isotope of each element and in grains, but is held at 0.56 W/(m K).", "By the fitted force constants, the lowest optical mode at Γ is 65 cm⁻¹, moving the atoms mostly along a, with 78% of its kinetic energy on Ta and 19% on Ba; and the lowest mode of the waves that double the cell, at the zone-boundary point q = (0, 0, 1), is 26 cm⁻¹, moving the atoms mostly along a, with 67% of its kinetic energy on Ta, 14% on Sr and 12% on O. Under 40 cm⁻¹ the fit can be off by tens of cm⁻¹, and can hide a weak instability.", "A separate calculation of its harmonic spectrum, by frozen waves, found no imaginary mode at its own wavevectors."]}, "run_times": {"this_property": ["Drawing of randomly displaced supercells: 2 s on 4 vCPUs (AMD EPYC).", "r²SCAN single point, 62 runs: from 10 s (110 atoms, 2 k-points) to 35 s (110 atoms, 2×2×2 k-mesh) on 16 vCPUs (AMD EPYC), summing to 18 min.", "r²SCAN single point, 6 runs (88 atoms, 2 k-points): 24 to 32 s each on 4 vCPUs (AMD EPYC), summing to 2.8 min.", "r²SCAN DFPT permittivity and Born charges with their ground state (22 atoms, 36 k-points, further k-points of its own for the field's response): 18 s on 16 vCPUs (AMD EPYC).", "phono3py and FourPhonon, phonon Boltzmann transport with three-phonon scattering and randomly sampled four-phonon processes, after a fit of force constants to given forces (22 atoms, 270 three-phonon q-points): 5.6 min on 16 vCPUs (AMD EPYC).", "Together these used 6.5 vCPU-hours."]}}